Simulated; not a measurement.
{"material": "amorphous SiO₂/largely crystalline HfO₂ with an oxide layer of 75% Y and 25% W", "family": "dipole layers between amorphous silica and largely crystalline hafnia", "design": {"dopant": "Y", "codopant": "W", "share": 25}, "added_cations_1e14_per_cm2": {"W": 1.81, "Y": 5.44}, "method": "Learned potentials made this structure. NEP89 quenched the two films, and PET-MAD relaxed them, and then, with every mass set to 25 u, melted the middle of the stack at 5000 K, held it at 3200 K for 4.5 ps, cooled it to 1400 K in 9 ps and then to 100 K, and relaxed it. r²SCAN at 500 eV (PAW, Γ point, dipole correction) then relaxed it for up to 12 steps, towards 0.12 eV/Å. Atoms tagged 0 stayed where the potentials put them, and those tagged 2 moved as one body. The undoped stacks' and crystalline oxides' values were calculated beforehand in the DFT code, with the same PAW files. A threshold shift is the vacuum step of a blank, which is the same stack with a layer of HfO₂, less this stack's.", "check_against_measurements": "This method missed its check: for six elements, differences between mean shifts were 0.32 V off, where 0.25 was allowed and predicting no change gives 0.44. That supports a large change's direction, and not its size. The other quantities are unchecked. No measured shift was compared for W. Measured with Y alone, in other stacks: −0.14 V for 0.1 nm of its oxide, and −0.22 V for 0.7 nm (Zheng et al., IEEE Transactions on Electron Devices, 2022).", "limits": "There is no silicon channel, gate metal or fixed charge, and the layer was put at the interface by hand. The potentials have no explicit long-range electrostatics. PET-MAD's energies favour large dipoles more than r²SCAN's do, so it probably exaggerates differences between layers. The slab's free faces can set its gap. The melt's height is fixed by an assumed volume for each oxide, which the added thickness mostly repeats.", "note": "This is one small glass. Its step scatters from glass to glass by 0.6 to 1.2 V, depending on the layer, so only the mean of many is a prediction. A state's shares are as the DFT code divides it among the atoms, and another division would give other shares.", "zero_of_the_shifts": "The blank only adds HfO₂ to HfO₂, which should shift nothing, yet its vacuum step lies 0.26 ± 0.05 V from that of the stack with no layer, for an unknown cause. So the zero of these shifts is unsure by about that much, and those from the blank were mostly more negative than the measured ones.", "threshold_shift_of_all_cells_V": {"mean": -0.401, "standard_error": 0.072, "cells": 128, "mean_from_the_stack_with_no_layer": -0.137}, "r2SCAN": {"vacuum_step_hafnia_less_silica_eV": -0.936, "slab_gap_eV": 2.821, "highest_filled_state_shares": {"O": 0.94, "Si": 0.02, "Hf": 0.03, "Y": 0.01, "W": 0.0}, "lowest_empty_state_shares": {"O": 0.38, "Si": 0.01, "Hf": 0.01, "Y": 0.03, "W": 0.56}, "threshold_shift_V": -0.741, "largest_force_left_eV_per_angstrom": 0.084, "dopants": {"W": {"effective_coordination_number": 4.3, "oxygen_bond_angstrom": 1.828, "share_of_its_oxygens_on_Si": 0.2, "share_of_its_oxygens_on_Hf": 0.3}, "Y": {"effective_coordination_number": 5.46, "oxygen_bond_angstrom": 2.268, "share_of_its_oxygens_on_Si": 0.33, "share_of_its_oxygens_on_Hf": 0.59}}, "Si_O_Si_bridges": 41, "oxygens_on_one_Si": 13, "O_O_bonds": 0}, "structure_from_the_learned_potentials": {"cell_angstrom": [10.5, 10.5, 30.0], "elements": "O O O O Si O O Si Si Si O O Si O O O O Si Si O O O O O Si Si O Si O O O O O Si Si Si O Si Si Si Si O O O O O O Si O O O O O O O O O O Si Si Si O O Si O O Si O O O Si O O O Hf O O Hf O O O Hf O O Hf O Hf Hf O O O O Hf Hf Hf O O O Hf Hf O O O O O O O Hf Hf Hf Hf O O Hf Hf O O O O Hf O O Hf Hf O Hf O Hf O O O Hf O O O O O O Hf O O O O O O Y O O O O O W O Y Y O O O Y O W O O O Y O Y", "tags": "01001011111001110110111010011010100000000111001001101010000100000110111021211212122221222112111221122222221111111222111112112112121212122222121111111111111111111111111", "positions_angstrom": [[6.782, 2.084, 7.708], [9.65, 8.243, 10.841], [2.41, 1.189, 8.505], [6.141, 0.869, 5.468], [0.07, 5.532, 15.099], [6.708, 7.78, 6.737], [5.062, 9.003, 10.355], [10.283, 0.894, 11.73], [10.398, 5.288, 9.986], [1.749, 9.465, 18.046], [2.11, 3.221, 12.528], [4.824, 8.987, 5.589], [7.979, 6.825, 7.155], [4.694, 2.498, 12.626], [4.864, 6.27, 9.807], [0.972, 6.421, 10.518], [10.348, 5.186, 8.39], [2.336, 0.44, 9.967], [8.462, 7.311, 10.091], [9.706, 1.882, 8.111], [1.176, 1.001, 10.907], [0.549, 0.099, 18.156], [8.926, 5.791, 10.429], [5.014, 4.557, 7.905], [5.119, 10.484, 10.994], [10.426, 5.354, 6.775], [1.465, 5.712, 6.323], [0.524, 3.646, 12.45], [2.027, 9.338, 9.632], [2.702, 5.34, 8.6], [0.256, 4.008, 10.882], [10.083, 3.88, 6.218], [10.131, 2.288, 12.661], [9.359, 0.531, 8.945], [7.016, 2.098, 6.095], [4.957, 0.007, 6.196], [5.346, 5.989, 5.646], [6.513, 0.741, 8.565], [1.21, 9.049, 8.228], [5.143, 7.518, 6.256], [9.977, 2.309, 6.564], [7.038, 7.515, 10.736], [10.098, 10.303, 12.854], [0.081, 4.751, 13.567], [9.336, 6.486, 6.279], [7.905, 10.429, 8.584], [3.644, 0.618, 10.835], [2.366, 6.455, 7.473], [0.948, 1.643, 6.229], [2.623, 9.694, 16.76], [6.069, 0.961, 10.097], [7.331, 5.355, 7.344], [1.497, 8.054, 12.538], [8.602, 1.874, 5.755], [3.885, 3.9, 10.49], [1.222, 7.476, 8.019], [6.362, 3.542, 5.695], [3.753, 7.246, 7.119], [2.174, 0.802, 6.909], [5.392, 7.454, 10.828], [5.979, 4.816, 6.625], [10.334, 9.829, 8.504], [5.356, 10.391, 7.794], [4.13, 4.898, 9.222], [1.809, 9.721, 6.881], [3.771, 4.893, 13.149], [3.688, 3.671, 12.112], [3.577, 0.885, 6.089], [9.223, 0.884, 10.51], [4.816, 7.274, 12.268], [0.607, 7.751, 11.326], [8.545, 7.534, 8.474], [7.656, 5.632, 22.705], [6.334, 4.119, 20.346], [2.404, 6.751, 23.002], [10.222, 9.381, 20.327], [8.723, 9.597, 16.051], [9.406, 1.499, 23.003], [4.946, 0.109, 18.056], [7.654, 8.158, 22.513], [7.349, 2.07, 18.35], [4.154, 4.167, 24.102], [4.146, 2.91, 22.519], [5.905, 8.123, 24.465], [2.404, 1.502, 23.003], [0.716, 2.509, 19.081], [5.906, 6.749, 22.997], [4.154, 9.416, 24.1], [2.407, 5.317, 24.532], [8.91, 4.09, 20.178], [7.785, 0.206, 20.009], [0.651, 8.157, 22.516], [7.622, 5.576, 19.861], [0.725, 0.624, 20.204], [0.572, 2.836, 16.992], [5.908, 5.315, 24.525], [0.653, 2.908, 22.521], [2.384, 4.131, 20.953], [4.566, 9.095, 16.558], [5.906, 1.5, 23.002], [9.405, 2.872, 24.473], [2.402, 8.124, 24.471], [5.905, 0.064, 24.528], [2.406, 0.066, 24.529], [4.154, 0.385, 22.71], [7.654, 2.908, 22.518], [0.701, 5.604, 19.346], [7.612, 2.342, 20.29], [4.277, 0.474, 19.932], [0.524, 3.925, 20.447], [4.264, 7.503, 20.093], [6.315, 7.64, 16.301], [5.546, 0.084, 12.572], [0.654, 9.413, 24.1], [7.655, 9.412, 24.099], [9.406, 0.062, 24.53], [4.21, 5.822, 15.923], [6.194, 6.883, 20.739], [2.385, 3.88, 17.09], [7.499, 8.872, 20.439], [9.111, 6.875, 20.785], [7.656, 0.383, 22.711], [8.292, 7.751, 16.626], [4.236, 3.791, 20.425], [9.404, 8.121, 24.468], [0.524, 7.531, 20.197], [10.256, 4.471, 16.279], [7.656, 4.166, 24.098], [5.754, 1.595, 20.932], [9.404, 5.315, 24.527], [4.075, 7.756, 18.117], [0.656, 4.164, 24.105], [2.489, 1.248, 20.949], [5.904, 2.875, 24.47], [4.105, 2.359, 19.068], [0.656, 0.381, 22.71], [0.657, 5.63, 22.712], [2.404, 2.874, 24.475], [9.407, 6.749, 22.998], [4.146, 8.16, 22.516], [9.597, 1.673, 20.91], [4.154, 5.634, 22.71], [5.461, 9.266, 20.328], [1.133, 7.945, 18.231], [6.82, 4.972, 15.232], [2.884, 3.783, 14.989], [1.2, 2.184, 15.226], [2.545, 9.748, 19.482], [7.49, 5.994, 17.883], [4.034, 5.571, 19.466], [5.554, 4.262, 17.588], [5.948, 5.637, 16.529], [5.544, 0.241, 15.385], [2.501, 5.956, 17.703], [3.251, 7.058, 13.672], [7.349, 1.742, 14.032], [9.519, 6.742, 15.361], [8.13, 8.495, 18.545], [8.711, 0.227, 17.961], [4.777, 2.613, 15.153], [5.643, 1.386, 13.965], [1.655, 5.941, 15.225], [9.415, 1.758, 16.622], [4.001, 8.547, 14.852], [5.443, 2.098, 17.287], [2.398, 7.204, 20.88], [9.648, 0.947, 14.668]]}, "structure_after_r2SCAN": {"cell_angstrom": [10.5, 10.5, 30.0], "elements": "O O O O Si O O Si Si Si O O Si O O O O Si Si O O O O O Si Si O Si O O O O O Si Si Si O Si Si Si Si O O O O O O Si O O O O O O O O O O Si Si Si O O Si O O Si O O O Si O O O Hf O O Hf O O O Hf O O Hf O Hf Hf O O O O Hf Hf Hf O O O Hf Hf O O O O O O O Hf Hf Hf Hf O O Hf Hf O O O O Hf O O Hf Hf O Hf O Hf O O O Hf O O O O O O Hf O O O O O O Y O O O O O W O Y Y O O O Y O W O O O Y O Y", "tags": "01001011111001110110111010011010100000000111001001101010000100000110111021211212122221222112111221122222221111111222111112112112121212122222121111111111111111111111111", "positions_angstrom": [[6.782, 2.084, 7.708], [9.665, 8.208, 10.829], [2.41, 1.189, 8.505], [6.141, 0.869, 5.468], [0.191, 5.508, 14.953], [6.708, 7.78, 6.737], [5.088, 8.971, 10.272], [10.311, 0.873, 11.676], [10.412, 5.255, 9.982], [1.934, 9.499, 17.8], [2.198, 3.123, 12.419], [4.824, 8.987, 5.589], [7.979, 6.825, 7.155], [4.81, 2.446, 12.483], [4.867, 6.26, 9.785], [0.976, 6.388, 10.534], [10.348, 5.186, 8.39], [2.354, 0.415, 9.945], [8.482, 7.274, 10.085], [9.706, 1.882, 8.111], [1.179, 0.998, 10.837], [0.746, 0.142, 17.901], [8.944, 5.756, 10.433], [5.014, 4.557, 7.905], [5.13, 10.435, 10.944], [10.426, 5.354, 6.775], [1.465, 5.712, 6.323], [0.625, 3.583, 12.36], [2.054, 9.324, 9.608], [2.702, 5.34, 8.6], [0.321, 3.944, 10.8], [10.083, 3.88, 6.218], [10.205, 2.257, 12.61], [9.359, 0.531, 8.945], [7.016, 2.098, 6.095], [4.957, 0.007, 6.196], [5.346, 5.989, 5.646], [6.513, 0.741, 8.565], [1.21, 9.049, 8.228], [5.143, 7.518, 6.256], [9.977, 2.309, 6.564], [7.059, 7.483, 10.715], [10.153, 10.241, 12.752], [0.228, 4.744, 13.427], [9.336, 6.486, 6.279], [7.905, 10.429, 8.584], [3.65, 0.558, 10.835], [2.366, 6.455, 7.473], [0.948, 1.643, 6.229], [2.84, 9.769, 16.548], [6.056, 0.961, 10.083], [7.331, 5.355, 7.344], [1.531, 8.019, 12.53], [8.602, 1.874, 5.755], [3.92, 3.827, 10.405], [1.222, 7.476, 8.019], [6.362, 3.542, 5.695], [3.753, 7.246, 7.119], [2.174, 0.802, 6.909], [5.423, 7.439, 10.786], [5.979, 4.816, 6.625], [10.334, 9.829, 8.504], [5.356, 10.391, 7.794], [4.13, 4.898, 9.222], [1.809, 9.721, 6.881], [3.829, 4.833, 13.029], [3.764, 3.597, 12.016], [3.577, 0.885, 6.089], [9.21, 0.899, 10.5], [4.872, 7.261, 12.228], [0.601, 7.708, 11.353], [8.545, 7.534, 8.474], [7.862, 5.612, 22.436], [6.536, 4.102, 20.078], [2.61, 6.731, 22.733], [10.401, 9.396, 20.029], [8.862, 9.595, 15.86], [9.612, 1.479, 22.734], [5.18, 0.054, 17.854], [7.86, 8.138, 22.244], [7.557, 2.041, 18.131], [4.36, 4.147, 23.833], [4.352, 2.89, 22.25], [6.11, 8.103, 24.196], [2.61, 1.482, 22.734], [0.924, 2.523, 18.899], [6.112, 6.729, 22.728], [4.359, 9.396, 23.83], [2.613, 5.297, 24.262], [9.118, 4.076, 19.914], [7.923, 0.158, 19.793], [0.857, 8.137, 22.246], [7.822, 5.544, 19.588], [0.945, 0.64, 19.96], [0.695, 2.82, 16.824], [6.113, 5.295, 24.256], [0.858, 2.888, 22.251], [2.607, 4.157, 20.708], [4.746, 9.077, 16.345], [6.111, 1.48, 22.732], [9.611, 2.852, 24.204], [2.608, 8.104, 24.202], [6.11, 0.044, 24.259], [2.611, 0.046, 24.26], [4.36, 0.365, 22.44], [7.86, 2.888, 22.248], [0.891, 5.623, 19.091], [7.813, 2.32, 20.051], [4.48, 0.437, 19.696], [0.742, 3.97, 20.225], [4.462, 7.446, 19.839], [6.46, 7.634, 16.07], [5.614, -0.006, 12.496], [0.86, 9.393, 23.831], [7.861, 9.392, 23.829], [9.611, 0.042, 24.261], [4.336, 5.813, 15.723], [6.409, 6.85, 20.481], [2.506, 3.872, 16.922], [7.667, 8.82, 20.196], [9.312, 6.86, 20.519], [7.861, 0.363, 22.442], [8.423, 7.742, 16.396], [4.443, 3.745, 20.156], [9.61, 8.101, 24.199], [0.711, 7.557, 19.934], [10.343, 4.443, 16.112], [7.862, 4.146, 23.829], [5.936, 1.593, 20.67], [9.609, 5.295, 24.258], [4.224, 7.742, 17.886], [0.861, 4.144, 23.835], [2.708, 1.262, 20.698], [6.109, 2.855, 24.2], [4.298, 2.319, 18.8], [0.861, 0.361, 22.441], [0.862, 5.61, 22.442], [2.609, 2.854, 24.206], [9.612, 6.729, 22.729], [4.352, 8.14, 22.246], [9.77, 1.626, 20.647], [4.359, 5.614, 22.441], [5.634, 9.218, 20.09], [1.301, 7.984, 17.963], [6.928, 5.018, 14.907], [3.002, 3.706, 14.856], [1.332, 2.158, 15.081], [2.709, 9.767, 19.248], [7.64, 5.967, 17.615], [4.268, 5.528, 19.196], [5.766, 4.196, 17.281], [6.092, 5.614, 16.264], [5.753, 0.195, 15.225], [2.641, 5.964, 17.475], [3.308, 7.005, 13.599], [7.481, 1.734, 13.836], [9.651, 6.731, 15.149], [8.322, 8.44, 18.316], [8.918, 0.168, 17.81], [4.903, 2.547, 14.993], [5.779, 1.348, 13.814], [1.767, 5.919, 15.125], [9.542, 1.747, 16.482], [4.102, 8.54, 14.672], [5.672, 2.033, 17.073], [2.592, 7.194, 20.603], [9.749, 0.887, 14.569]]}, "run_times": ["melt and quench of 2 cells with the learned potential PET-MAD, 64 runs (167 atoms): 2,083 to 6,681 s each on 4 vCPUs (AMD EPYC, Intel Xeon).", "r²SCAN relaxation, 128 runs (167 atoms): 107 to 625 s each on 16 vCPUs (AMD EPYC, Intel Xeon).", "HSE06 single point, 4 runs (167 atoms): 434 to 575 s each on 16 vCPUs (AMD EPYC)."]}